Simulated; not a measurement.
{"property": "formation energy and charge levels of a defect in a 2D semiconductor or insulator", "host": "monolayer PdS₂ (pentagonal)", "formula": "PdS2", "defect": "O on a site of S", "symbol": "O_S", "series": ["Atoms on a site of S, in monolayer PdS₂, with what is put in changing", "Monolayers with O on the site of an anion, with the host changing"], "method": "Plane-wave PAW DFT in our DFT code, on a free-standing monolayer that repeats only in its plane, with no symmetry and no vibrations. r²SCAN+rVV10 made 75 rough relaxations in a cell of 48 sites at one k-point, from different sites, remade bonds, random moves and net spins, and from the lowest neutral shapes among 120 relaxations in the learned potential PET-MAD and in another. r²SCAN+rVV10 relaxed the lowest few at each charge in the main cell of 72 sites at Γ, and HSE06, which has no dispersion here, relaxed the lowest few of those, and each charge's shape at the next. r²SCAN+rVV10 also tried HSE06's lowest. rev-vdW-DF2 relaxed only r²SCAN+rVV10's lowest, or failing that HSE06's. Each of these three functionals has its own lattice, which is held. Forces were brought under 0.025 eV/Å. The charges from −2 to +2 were tried. The screened hybrid is a single point on HSE06's structure. It is r²SCAN with a share of exact exchange that follows the sheet's calculated screening, from 7% at short range to 100% at long range. Spin–orbit coupling is only in the values that name it, which are single points with any moment along the normal. Each listed charge's lowest state in the main cell was tested by our DFT code's search for lower electronic states. A charged cell is corrected to a lone defect by our own form of the dielectric-slab correction (after Komsa and others, Phys. Rev. X 4, 031044), with r²SCAN+rVV10's static polarisabilities and the far atoms' potentials.", "lab_check_and_known_error": "This kind missed its lab check for levels, sites and ionisation energies, and passed it for the type of doping. The levels were measured by tunnelling in Mo and W dichalcogenides on substrates, while these sheets are free, and are themselves uncertain by 0.1 to 0.35 eV. With spin–orbit shifts added, HSE06's one-electron levels missed 21 measured depths by 0.30 eV on average (14% of the gap, against a mark of 10%), mostly by being shallower, and ordered 87% of clearly different pairs rightly. Its charge transition levels missed 12 by 0.29 eV (15%), the screened hybrid's by 0.27 (14%), and both ordered only 55% rightly. HSE06 had the measured type of doping in 24 of 26 cases, and the site, shape or spin in 10 of 14, some of them measured on thicker crystals, and two hosts' ionisation energies missed by 3% on average. Before doubtful measurements were set aside those were 25 of 29, 10 of 15 and, for three hosts, 6%. No formation energy was checked against a measurement. In r²SCAN+rVV10, and mostly in Mo and W dichalcogenides, a cell about twice as large moved formation energies and levels by 0.02 eV on average (under 1% of the mean energy or gap), though a shallow carrier's can move by 0.2. In that functional VASP repeated 49 formation energies to 0.02 eV on average (0.7% of their mean size), and 99 levels to under 0.01 eV (0.3% of the gap). In 59 cases from across this kind, a search with three times the starts found an HSE06 state that was over 0.1 eV lower (4% of a typical gap) at 10 of 195 charges, by up to 0.85 eV, though at none in a Mo or W dichalcogenide.", "definitions": "A defect counts as named while its guests stay near their sites and no other atom leaves its own by most of a bond. Other defects of the same atoms, such as swaps, weren't searched in full. Charge transition levels are thermodynamic, between the lowest shapes and spins found at each charge, and include the weakly screened energy of charging a sheet in vacuum. Of the band gaps, only the screened hybrid's and G₀W₀'s have that energy too, so a level just beyond another method's edge (a negative depth) can be inside a free sheet's gap. The screened hybrid's depths can be a few tenths of an eV too large, as its gap is mostly wider than G₀W₀'s and lacks spin–orbit coupling. A substrate or a dielectric would narrow the gap, and make donors and acceptors shallower. A carrier spreads over the cell if its mean weight on the outer half of the atoms is over 60% of that on all. A charge that is only such a carrier isn't counted, and a method that doesn't hold a charge has no value for its levels. A defect that is positive at mid-gap acts as a donor, and one that is negative as an acceptor, while a neutral one may still be a deep trap. There two charges are given where a level lies within 0.1 eV, and a neutral defect's spread carrier counts as given up. The screening length is 2π times the in-plane polarisability. One-electron levels are Kohn–Sham eigenvalues above that method's valence band, aligned by the far atoms with no charge correction. They're among the ten bands on either side of the last filled one, less those that spread over the cell. Without spin or spin–orbit coupling each holds two electrons. HSE06's solid reservoirs have r²SCAN+rVV10's cells, which are scaled to its own minimum unless they hold layers, chains or molecules. In a limit that is rich in one of the host's elements, the monolayer sets the other's, and no further compound is considered. A method in which the monolayer is unstable against its elements has no such limits. Heights count from the bent sheet, and nearest atoms are in Å from the defect's middle, with z along the normal. Moments are Hirshfeld's. A small v is a vacancy.", "notes": ["HSE06 suits metals poorly, so its formation energies that rest on metallic Pd are less sure, though the levels don't rest on that. In HSE06, r²SCAN+rVV10 and rev-vdW-DF2 that metal has a cohesion of about 3.0, 4.4 and 4.0 eV an atom.", "At the charge +2, HSE06 didn't hold a further hole at the defect.", "At the charge -2, HSE06 didn't hold a further electron at the defect.", "In the screened hybrid the charge -1 is stable over less than 0.15 eV, which is within the method's error."], "host_values": {"lattice_constants_Å": {"HSE06": [5.427, 5.524], "r²SCAN+rVV10": [5.407, 5.526], "rev-vdW-DF2": [5.435, 5.551]}, "bonds_in_HSE06_Å": {"S–S": [2.08], "Pd–S": [2.31, 2.32]}, "band_gap_eV": {"HSE06": 2.19, "screened hybrid": 2.76, "r²SCAN+rVV10": 1.44, "rev-vdW-DF2": 1.3, "r²SCAN+rVV10 with spin–orbit coupling": 1.41, "G₀W₀ from r²SCAN, on HSE06's structure": 2.49}, "valence_band_from_the_vacuum_eV": {"HSE06": -6.2, "screened hybrid": -6.53, "r²SCAN+rVV10": -5.75, "rev-vdW-DF2": -5.78, "r²SCAN+rVV10 with spin–orbit coupling": -5.75}, "static_screening_length_in_r²SCAN+rVV10_Å": 24.8, "formation_energy_eV_per_formula_unit": {"HSE06": -1.29, "r²SCAN+rVV10": -0.65, "rev-vdW-DF2": -0.58}}, "formation_energy_when_neutral_eV": {"from O₂ gas and α-S": {"HSE06": 0.05, "r²SCAN+rVV10": -0.24, "rev-vdW-DF2": -0.3}, "on the two limits": "They are lower bounds, since a guest's own compounds with the host's elements may form first, which can raise them by several eV.", "S-rich, with O from O₂ gas": {"HSE06": 0.05, "r²SCAN+rVV10": -0.24, "rev-vdW-DF2": -0.3}, "Pd-rich, with O from O₂ gas": {"HSE06": -0.59, "r²SCAN+rVV10": -0.57, "rev-vdW-DF2": -0.59}}, "charge_with_the_Fermi_level_at_mid_gap": {"HSE06": "0", "screened hybrid": "0", "r²SCAN+rVV10": "0", "rev-vdW-DF2": "0"}, "charges_stable_within_the_gap": {"HSE06": [0], "screened hybrid": [1, 0, -1]}, "charge_transition_levels": [{"transition": "(+1/0)", "from_the_vacuum_eV": {"HSE06": -6.38, "screened hybrid": -6.35, "r²SCAN+rVV10": -6.14}, "above_the_valence_band_eV": {"HSE06": -0.18, "screened hybrid": 0.18, "r²SCAN+rVV10": -0.39}, "below_the_conduction_band_eV": {"HSE06": 2.36, "screened hybrid": 2.57, "r²SCAN+rVV10": 1.83}}, {"transition": "(0/-1)", "from_the_vacuum_eV": {"HSE06": -3.76, "screened hybrid": -3.86, "r²SCAN+rVV10": -3.98, "rev-vdW-DF2": -4.14, "r²SCAN+rVV10 with spin–orbit coupling": -3.97}, "above_the_valence_band_eV": {"HSE06": 2.44, "screened hybrid": 2.66, "r²SCAN+rVV10": 1.78, "rev-vdW-DF2": 1.64, "r²SCAN+rVV10 with spin–orbit coupling": 1.77}, "below_the_conduction_band_eV": {"HSE06": -0.25, "screened hybrid": 0.09, "r²SCAN+rVV10": -0.34, "rev-vdW-DF2": -0.34, "r²SCAN+rVV10 with spin–orbit coupling": -0.36}}], "agreement_of_the_methods": "HSE06, r²SCAN+rVV10 and rev-vdW-DF2 disagree on the sign of the formation energy from the elements, and span 0.35 eV, or 117% of the largest. HSE06, screened hybrid, r²SCAN+rVV10 and rev-vdW-DF2 agree on its charge at mid-gap. From the vacuum, the 3 functionals' (+1/0) levels span 0.24 eV, or 11% of HSE06's gap. From the vacuum, the 4 functionals' (0/-1) levels span 0.38 eV, or 17% of HSE06's gap.", "states": [{"charge": 1, "method": "HSE06", "net_spin_μB": 1, "structure": "One O lies 0.66 Å inwards and 0.06 Å sideways from a site of S, with 1 S at 1.57 Å and 2 Pd at 2.21 and 2.24 Å.", "largest_moments_μB": ["S 0.49", "O 0.24", "Pd 0.10", "Pd 0.10"], "Bader_charges_e": ["O -1.15"], "one_electron_levels_in_the_gap_eV": {"HSE06": ["1.80: up, empty, 51% on S, 46% on Pd", "1.97: up, empty, 50% on S, 48% on Pd", "2.02: up, empty, 49% on Pd, 49% on S", "0.81: down, empty, 55% on S, 26% on Pd, 19% on O", "1.85: down, empty, 50% on S, 47% on Pd", "2.03: down, empty, 49% on Pd, 49% on S", "2.06: down, empty, 51% on S, 47% on Pd"]}, "charge_correction_eV": 0.71, "nearest_atoms": ["O 0.00 0.00 -0.05", "S -1.08 1.11 -0.27", "Pd 2.14 0.57 -0.16", "Pd -0.57 -2.16 -0.17", "S 1.58 -2.74 0.48", "S 1.68 2.69 0.64", "S 2.73 -1.59 -0.81", "Pd -3.23 0.49 0.01", "S -2.77 -1.65 -0.71", "Pd -0.48 3.27 0.06"]}, {"charge": 0, "method": "HSE06", "net_spin_μB": 0, "structure": "One O lies 0.57 Å inwards from a site of S, with 1 S at 1.65 Å and 2 Pd at 2.16 and 2.18 Å.", "Bader_charges_e": ["O -1.11"], "one_electron_levels_in_the_gap_eV": {"HSE06": ["0.03: filled, 64% on S, 29% on Pd, 7% on O", "2.13: empty, 49% on Pd, 48% on S"], "r²SCAN+rVV10 with spin–orbit coupling": ["0.05 (×2): filled", "1.33 (×2): empty"]}, "nearest_atoms": ["O 0.00 0.00 -0.02", "S -1.04 1.09 -0.70", "Pd 2.08 0.56 -0.19", "Pd -0.56 -2.10 -0.18", "S 1.58 2.65 0.62", "S 1.58 -2.72 0.47", "S -2.74 -1.58 -0.72", "S 2.72 -1.58 -0.84", "Pd -3.20 0.55 -0.01", "Pd -0.54 3.25 -0.02"]}, {"charge": -1, "method": "HSE06", "net_spin_μB": 1, "structure": "One O lies 0.58 Å inwards and 0.15 Å sideways from a site of S, with 1 S at 1.62 Å and 2 Pd at 2.11 and 2.34 Å.", "largest_moments_μB": ["Pd 0.47", "S 0.08", "S 0.06"], "Bader_charges_e": ["O -1.14"], "one_electron_levels_in_the_gap_eV": {"HSE06": ["0.05: up, filled, 61% on S, 33% on Pd, 7% on O", "0.10: up, filled, 71% on S, 29% on Pd", "0.26: up, filled, 55% on S, 33% on Pd, 12% on O", "1.69: up, filled, 49% on S, 46% on Pd", "0.08: down, filled, 58% on S, 34% on Pd, 9% on O", "0.12: down, filled, 71% on S, 29% on Pd", "0.31: down, filled, 54% on S, 36% on Pd, 10% on O"], "r²SCAN+rVV10 with spin–orbit coupling": ["0.14 (×2): filled", "1.32: filled"]}, "charge_correction_eV": 0.71, "nearest_atoms": ["O 0.00 0.00 -0.05", "S -1.04 1.05 -0.73", "Pd 2.05 0.49 -0.18", "Pd -0.59 -2.26 -0.23", "S 1.55 2.57 0.61", "S 1.56 -2.84 0.52", "Pd -0.58 3.19 -0.02", "Pd -3.22 0.46 -0.07", "S 2.70 -1.69 -0.75", "S -2.76 -1.65 -0.85"]}], "lowest_neutral_shapes_of_the_search": [{"method": "r²SCAN+rVV10, roughly, in the small cell", "above_the_lowest_eV": 0.0, "net_spin_μB": 0, "structure": "One O lies 0.57 Å inwards from a site of S, with 1 S at 1.66 Å and 2 Pd at 2.16 and 2.19 Å."}, {"method": "r²SCAN+rVV10, roughly, in the small cell", "above_the_lowest_eV": 1.21, "net_spin_μB": 0, "structure": "One S lies 0.13 Å outwards and 0.96 Å sideways from a site of S, with 1 O at 1.62 Å and 2 Pd at 2.35 and 2.38 Å. From it, that site's other neighbours are 1 Pd at 3.35 Å. One O lies 0.50 Å inwards and 1.13 Å sideways from a site of S, with 1 S at 1.62 Å and 2 Pd at 2.23 Å. From it, that site's other neighbours are 1 Pd at 3.36 Å. Those two sites are 2.10 Å apart. The sheet bends by 0.4 Å across the cell."}], "run_times": ["r²SCAN+rVV10 single point in our DFT code (48 atoms): 17 s on 4 vCPUs (AMD EPYC).", "r²SCAN+rVV10 rough relaxations of the search, up to eight in turn, in our DFT code, 15 runs (48 atoms): 56 to 1,956 s each on 4 vCPUs (AMD EPYC, Intel Xeon).", "relaxations with a learned potential, and not DFT (48 atoms): 10 s on one shared H100.", "relaxations with the learned potential PET-MAD, and not DFT (48 atoms): 88 s on 16 vCPUs (AMD EPYC).", "r²SCAN+rVV10 single point in our DFT code, 5 runs (72 atoms): 26 to 111 s each on 16 vCPUs (AMD EPYC, Intel Xeon).", "r²SCAN+rVV10 relaxation in our DFT code, 7 runs (72 atoms): 48 to 505 s each on 16 vCPUs (AMD EPYC, Intel Xeon).", "HSE06 single point in our DFT code (72 atoms): 9 s on one H200.", "HSE06 relaxation in our DFT code, 6 runs (72 atoms): 10 to 22 s each on one H200.", "HSE06 relaxation in our DFT code, 2 runs (72 atoms): 185 to 314 s each on 16 vCPUs (AMD EPYC, Intel Xeon).", "HSE06 search for a lower electronic state in our DFT code, 3 runs (72 atoms): 24 to 30 s each on one H200.", "r²SCAN+rVV10 search for a lower electronic state in our DFT code, 3 runs (72 atoms): 98 to 121 s each on 16 vCPUs (AMD EPYC).", "screened hybrid single point in our DFT code (72 atoms): 21 s on one H200.", "screened hybrid single point with a search for a lower electronic state in our DFT code, 3 runs (72 atoms): 30 to 72 s each on one H200.", "rev-vdW-DF2 single point in our DFT code (72 atoms): 27 s on 16 vCPUs (Intel Xeon).", "rev-vdW-DF2 relaxation with a search for a lower electronic state in our DFT code, 3 runs (72 atoms): 56 to 365 s each on 16 vCPUs (Intel Xeon).", "r²SCAN+rVV10 spin–orbit single point in our DFT code (72 atoms): 13 s on one H200.", "r²SCAN+rVV10 spin–orbit single point with a search for a lower electronic state in our DFT code, 3 runs (72 atoms): 13 to 22 s each on one H200."]}